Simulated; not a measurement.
{"material": "amorphous Ge₄₆S₄₉Te₅", "nominal_atomic_percent": {"Ge": 46.0, "S": 49.0, "Te": 5.0}, "how_its_cells_were_made": "A learned potential (a NEP) cooled 6 melts of about 100 atoms (starting temperature 1200 K) at 0.7 K/ps, under 0.3 GPa, and another, PET-MAD, annealed them. VASP, in r²SCAN+rVV10 without spin, then relaxed each glass's atoms and volume at 0 K. The melts were cooled under a load, which was chosen to bring six trial glasses near their measured densities. So fast a quench leaves more disorder than a real glass has, and the composition may really crystallise or unmix.", "cells": 6, "density": {"method": "The volume that VASP's r²SCAN+rVV10 gave after the learned potential's quench.", "known_error": "It was about 4% under the measured density in 32 chalcogenide glasses and films.", "g_per_cm3": 3.67}, "thermal_conductivity": {"method": "Calculated by the harmonic theory of Allen and Feldman, in r²SCAN+rVV10 without spin, by our plane-wave PAW DFT code. That relaxed each cell's atoms again at its volume, to 0.003 eV/Å, and found its force constants by perturbation theory, at 300 eV and Γ. They were interpolated to 4×4×4 wavevectors, with the long-ranged forces of the Born charges. Those forces are left out in cell 4, and the levels there are smeared by 0.05 eV. A mode's diffusivity sums its couplings to the others by the heat flux, and we gave that sum's delta function a Gaussian's standard deviation of 0.52 to 0.55 meV, which is four spacings of the lower half of the modes. The modes have Bose–Einstein statistics, and the structure is frozen at every temperature. Anharmonicity, the long free paths of sound waves, any electrons' heat and a film's interfaces are left out.", "known_error": "It usually reads low, and it failed its check on changes. For about 35 chalcogenide glasses and films at room temperature, it gave a median of about 0.75 of the measured value, and 0.6 to 1.15 for eight in ten. Most bulk selenides read about 0.7, as did Ge₂Sb₂Te₅, the best-measured film, while one laboratory's films and two Te-rich glasses mostly read high. It followed the changes among bulk Ge–Ga–Se glasses, but among like tellurides it did worse than assuming none. Other temperatures are unchecked, and many such glasses soften or crystallise below 600 K.", "numerical_tests": "In tests on about ten chalcogenide cells, another k-point moved the value at 300 K by up to 4%, and the recommended 500 eV by about 1% at most. Leaving out the Born charges' forces lowered it by 2 to 6%. VASP's force constants, with our own sum, gave 7% more in one cell. Twice the atoms moved GeSe₂'s by −1 ± 3%.", "cautions": ["Some of these results are doubtful; see the notes after them."], "at_300_k_w_per_m_k": 0.228, "its_standard_error_over_the_cells": 0.004, "by_cell_at_300_k_w_per_m_k": {"1": 0.237, "2": 0.22, "3": 0.222, "4": 0.217, "5": 0.239, "6": 0.235}, "thermal_diffusivity_at_300_k_mm2_per_s": 0.152, "by_temperature_w_per_m_k": {"100 K": 0.188, "150 K": 0.209, "200 K": 0.219, "250 K": 0.225, "300 K": 0.228, "400 K": 0.232, "500 K": 0.234, "600 K": 0.235}, "notes_on_the_results": {"cautions": ["In cell 3, some interpolated modes away from Γ are imaginary, and are left out.", "Cell 4: Its response to a field was very uneven, or off by over 10% by the program's estimate, so it was run again without the field."]}}, "minimum_thermal_conductivity": {"method": "Cahill and Pohl's formula, for comparison, with the speeds of sound from Voigt's averages of VASP's r²SCAN+rVV10 elastic constants. For those a learned potential proposed how the ions follow a strain.", "known_error": "It reads high. For about 35 chalcogenides, the value at 300 K was a median 1.3 times the measured one, and 1.1 to 2.1 for eight in ten. Such cells' Young's moduli average about 14% under the measured ones, so the speeds are probably a little low.", "longitudinal_and_transverse_speeds_km_per_s": [3.18, 1.8], "at_300_k_w_per_m_k": 0.43, "at_high_temperature_w_per_m_k": 0.44}, "thermodynamics": {"method": "Our harmonic sums over the same r²SCAN+rVV10 modes of our DFT code, at constant volume.", "known_error": "They weren't checked against measurements. They leave out anharmonicity, expansion, the glass transition and the configurational entropy.", "heat_capacity_j_per_g_k": {"100 K": 0.258, "150 K": 0.329, "200 K": 0.371, "250 K": 0.395, "300 K": 0.41, "400 K": 0.426, "500 K": 0.434, "600 K": 0.439}, "vibrational_entropy_at_300_k_j_per_k_and_mole_of_atoms": 33.6, "zero_point_energy_mev_per_atom": 36.2}, "vibrations": {"method": "Our sums over the same harmonic r²SCAN+rVV10 modes and Allen–Feldman diffusivities of our DFT code, with the cells pooled. A participation ratio is 1 where all atoms share a mode's energy equally.", "known_error": "They weren't checked against measurements. In four cells of various glasses, VASP's wavenumbers agreed within about 5 cm⁻¹ (root mean square). So small a cell describes the lowest band poorly, and overstates a localised mode's participation ratio.", "columns": ["per cent of the modes", "their mean diffusivity in mm²/s", "per cent of the conductivity at 300 K", "their mean participation ratio at Γ", "per cent of the infrared intensity at Γ, by the Born charges of cells 1, 2, 3, 5 and 6"], "by_wavenumber_per_cm": {"0 to 50": [7.8, 0.473, 26.6, 0.37, 0.8], "50 to 100": [19.8, 0.256, 36.3, 0.43, 4.2], "100 to 150": [18.6, 0.15, 19.5, 0.4, 7.9], "150 to 200": [12.0, 0.074, 6.1, 0.26, 7.9], "200 to 250": [7.8, 0.046, 2.4, 0.14, 10.0], "250 to 300": [8.3, 0.043, 2.3, 0.12, 18.0], "300 to 350": [10.4, 0.049, 3.0, 0.13, 22.2], "350 to 400": [11.5, 0.053, 3.4, 0.15, 22.6], "400 to 450": [3.8, 0.027, 0.5, 0.08, 6.1]}}, "dielectric_response": {"method": "Perturbation theory in r²SCAN+rVV10 by our DFT code, on one shifted k-point, with the ions' part from the harmonic modes at Γ. One soft mode can dominate that part in a cell, so these are medians over cells 1, 2, 3, 5 and 6.", "known_error": "These weren't checked against measurements, and defect levels in a quenched cell's gap can inflate them. In 99 chalcogenide cells the electronic constant was a median 6% above that of a method in VASP, and the static one 9%. In cells 1, 2, 5 and 6, the program warned that the k-points may be too few for this response.", "electronic_dielectric_constant": 8.87, "static_dielectric_constant": 16.3, "mean_born_charges_e": {"Ge": 2.22, "S": -1.92, "Te": -1.44}}, "run_times": ["r²SCAN+rVV10 relaxation, perturbation theory with a field and Allen–Feldman sums in our DFT code, 6 runs (100 atoms): 551 to 750 s each on 16 vCPUs (AMD EPYC).", "r²SCAN+rVV10 relaxation, perturbation theory and Allen–Feldman sums in our DFT code (100 atoms): 514 s on 16 vCPUs (AMD EPYC)."]}